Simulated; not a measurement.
{"fragment": "CH3CH2CH2", "formula": "C3H7", "face": "HfSi(210)", "about": "Part of a network of reactions for the thermal atomic layer deposition of HfSi on itself. The slab was cut from the crystal at rev-vdW-DF2's lattice (a = 6.878, b = 3.778, c = 5.234 Å), and is 6.0 Å thick, with its lowest 42% of atoms held and Si outermost. In rev-vdW-DF2 it had the lowest surface energy of 39 endings of 9 low-index faces that aren't polar, each in its smallest cell, at chemical potentials midway between those of the film's equilibria with its two neighbouring solids. In rev-vdW-DF2's tests of this slab with Cl, CO and an adatom, a finer k-mesh than the energies' moved an energy of adsorption by up to 0.004 eV (0.2%), a wider cell (where the site was the same) by 0.009 eV (0.5%), and more held layers by 0.07 eV (4.1%), where the percentages are of those energies' mean size.", "method": "Plane-wave PAW DFT. rev-vdW-DF2 made the structures and vibrations, from starts that learned potentials proposed, and r²SCAN+rVV10, optB88-vdW and RPBE are single points on those structures. optB88-vdW is close kin to rev-vdW-DF2, so their agreement shows little, and RPBE has no dispersion, so it binds large fragments too weakly. A star marks what is adsorbed. Each fragment is alone in its cell on a clean face, where a film that grows is crowded and rough. Energies are electronic, with no zero-point energy unless they say so. The slab is Hf24Si24, with its lowest 20 atoms held, in a cell of 1.07 nm² by 25 Å, with a dipole correction. Its k-mesh is 2×2 shifted for structures and 3×3 for energies, which are extrapolated from a Gaussian smearing of 0.2 eV. Each energy had a search for lower electronic states. rev-vdW-DF2's also tested for a magnet, and the other methods have spin only where it found one. Free molecules and solids were relaxed in rev-vdW-DF2 too, in cells and meshes of their own, and each method has one cutoff for them and the slab. Atoms count as bonded within 1.22 times the sum of their covalent radii plus 0.1 Å, and hollows of different stacking aren't told apart. Wavenumbers are with the slab held still, so by the reduced mass the stretch of a bond to one of its atoms is too low, by up to about half where that atom is much the lighter.", "search": "The learned potential PET-MAD relaxed 112 starts, which were made by docking it at random sites. It then tried 64 changes to the lowest. Another learned potential relaxed 144 more starts. DFT relaxed 5 of the proposed structures.", "known_errors": ["Against 9 binding energies of H, O and small molecules on Ru, Rh and Ir, derived from measurements, the mean absolute error was 0.33 eV (29% of the mean size) in rev-vdW-DF2, 0.49 (43%) in r²SCAN+rVV10, 0.33 (29%) in optB88-vdW and 0.29 (25%) in RPBE. In rev-vdW-DF2, all of them were too strong. RPBE's error is mostly that of NH₃ and two alkanes, which it binds too weakly or not at all. In rev-vdW-DF2, 7 differences between them of over 0.2 eV (0.61 on average) were 25% off, and 100% had the right sign. So rev-vdW-DF2 missed our pass mark (0.2 eV and 25%, with differences under 50% off and 85% right in sign). Trends between faces are barely tested. No measured case had a halogen, a precursor or a large ligand, or was on Mo or a compound.", "A random 75 early fragments were searched again, about three times as hard and from another seed. In rev-vdW-DF2 that found a state over 0.1 eV lower (3% of a mean formation energy) in 6 of them, by at most 0.8 eV. The larger ones among them had had about 50 to 65 starts on PET-MAD, where later ones have 112."], "formation_energy_eV": {"reaction": "3 CH4(g) → CH3CH2CH2* + 2.5 H2(g)", "rev-vdW-DF2": 1.66, "r²SCAN+rVV10": 1.86, "optB88-vdW": 1.64, "RPBE": 2.69, "range": "1.05 eV, 54% of their mean size (0.22 eV without RPBE)", "signs": "agree"}, "in_rev-vdW-DF2": {"bonded": "C to 1 Hf and 1 Si; H to 1 Hf", "bonds_to_the_slab_Å": {"C1–Si(s)": [1.98], "C1–Hf(s)": [2.78], "H3–Hf(s)": [2.21]}, "own_bonds_Å": {"C1–C4": 1.54, "C4–C7": 1.52}, "bader_charge_e": -0.65, "bader_charges_e": {"C1": -0.6, "C4": 0.06, "C7": 0.03}, "work_function_eV": {"clean": 4.4, "with_it": 3.87}, "d_band_centre_of_the_bonded_atoms_when_clean_eV": 1.36, "largest_move_of_a_slab_atom_Å": 0.08, "wavenumbers_cm-1": "50 74 105 162 188 257 381 460 653 752 860 966 1007 1039 1152 1199 1254 1301 1341 1385 1401 1427 1431 2582 2845 2872 2927 2951 2972 3017", "poses_and_their_eV_above_it_on_the_structures_mesh": [["C to 1 Hf and 1 Si; H to 1 Hf", 0.0], ["C to 1 Hf and 1 Si; H to 1 Hf", 0.02], ["C to 2 Hf; C to 1 Hf; H to 1 Hf", 0.03], ["C to 1 Hf (×2); H to 1 Hf", 0.08], ["C to 1 Hf", 0.1]], "structure_Å": "C1 0.00 0.00 1.73; H2 -0.24 0.94 2.25; H3 1.13 0.02 1.69; C4 -0.38 -1.22 2.59; H5 -0.13 -2.15 2.04; H6 0.26 -1.23 3.49; C7 -1.84 -1.24 3.02; H8 -2.13 -0.30 3.51; H9 -2.04 -2.08 3.70; H10 -2.51 -1.38 2.14; Hf(s) 1.75 0.08 -0.43; Si(s) -1.01 0.01 0.03"}, "run_times": ["a search for a fragment's poses with the learned potential PET-MAD (58 atoms): 332 s on 16 vCPUs (AMD EPYC).", "relaxations with a learned potential, and not DFT (58 atoms): 24 s on one shared H100.", "rev-vdW-DF2 relaxation of a slab, 6 runs (48 to 58 atoms): 69 to 254 s each on 16 vCPUs (AMD EPYC, Intel Xeon).", "rev-vdW-DF2 single point on a slab, with a search for lower electronic states, 3 runs (48 to 58 atoms): 46 to 483 s each on 16 vCPUs (AMD EPYC).", "r²SCAN+rVV10 single point on a slab, with a search for lower electronic states, 2 runs (48 to 58 atoms): 94 to 174 s each on 16 vCPUs (AMD EPYC).", "optB88-vdW single point on a slab, with a search for lower electronic states, 2 runs (48 to 58 atoms): 55 to 96 s each on 16 vCPUs (AMD EPYC, Intel Xeon).", "RPBE single point on a slab, with a search for lower electronic states, 2 runs (48 to 58 atoms): 33 to 67 s each on 16 vCPUs (AMD EPYC, Intel Xeon).", "rev-vdW-DF2 force constants of an adsorbate by finite differences in the DFT code, 2 runs (58 atoms): 374 to 1,123 s each on 16 vCPUs (AMD EPYC, Intel Xeon)."]}